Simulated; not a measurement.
{"material": "amorphous SiO₂/largely crystalline HfO₂ with an oxide layer of 75% Mo and 25% Ti", "family": "dipole layers between amorphous silica and largely crystalline hafnia", "design": {"dopant": "Mo", "codopant": "Ti", "share": 25}, "added_cations_1e14_per_cm2": {"Mo": 5.44, "Ti": 1.81}, "method": "Learned potentials made this structure. NEP89 quenched the two films, and PET-MAD relaxed them, and then, with every mass set to 25 u, melted the middle of the stack at 5000 K, held it at 3200 K for 4.5 ps, cooled it to 1400 K in 9 ps and then to 100 K, and relaxed it. r²SCAN at 500 eV (PAW, Γ point, dipole correction) then relaxed it for up to 12 steps, towards 0.12 eV/Å. Atoms tagged 0 stayed where the potentials put them, and those tagged 2 moved as one body. The undoped stacks' and crystalline oxides' values were calculated beforehand in the DFT code, with the same PAW files. A threshold shift is the vacuum step of a blank, which is the same stack with a layer of HfO₂, less this stack's.", "check_against_measurements": "This method missed its check: for six elements, differences between mean shifts were 0.32 V off, where 0.25 was allowed and predicting no change gives 0.44. That supports a large change's direction, and not its size. The other quantities are unchecked. No measured shift was compared for Mo. Measured with Ti alone, in other stacks: about +0.25 V for 1 nm of its oxide (Maeng et al., Applied Physics Letters 96, 082905, 2010).", "limits": "There is no silicon channel, gate metal or fixed charge, and the layer was put at the interface by hand. The potentials have no explicit long-range electrostatics. PET-MAD's energies favour large dipoles more than r²SCAN's do, so it probably exaggerates differences between layers. The slab's free faces can set its gap. The melt's height is fixed by an assumed volume for each oxide, which the added thickness mostly repeats.", "note": "This is one small glass. Its step scatters from glass to glass by 0.6 to 1.2 V, depending on the layer, so only the mean of many is a prediction. A state's shares are as the DFT code divides it among the atoms, and another division would give other shares.", "zero_of_the_shifts": "The blank only adds HfO₂ to HfO₂, which should shift nothing, yet its vacuum step lies 0.26 ± 0.05 V from that of the stack with no layer, for an unknown cause. So the zero of these shifts is unsure by about that much, and those from the blank were mostly more negative than the measured ones.", "threshold_shift_of_all_cells_V": {"mean": -0.298, "standard_error": 0.073, "cells": 119, "mean_from_the_stack_with_no_layer": -0.015}, "r2SCAN": {"vacuum_step_hafnia_less_silica_eV": -1.34, "slab_gap_eV": 2.09, "highest_filled_state_shares": {"O": 0.96, "Si": 0.0, "Hf": 0.04, "Mo": 0.01, "Ti": 0.0}, "lowest_empty_state_shares": {"O": 0.36, "Si": 0.0, "Hf": 0.04, "Mo": 0.6, "Ti": 0.0}, "threshold_shift_V": -0.355, "largest_force_left_eV_per_angstrom": 0.149, "dopants": {"Mo": {"effective_coordination_number": 4.3, "oxygen_bond_angstrom": 1.816, "share_of_its_oxygens_on_Si": 0.11, "share_of_its_oxygens_on_Hf": 0.48}, "Ti": {"effective_coordination_number": 4.1, "oxygen_bond_angstrom": 1.843, "share_of_its_oxygens_on_Si": 0.56, "share_of_its_oxygens_on_Hf": 0.11}}, "Si_O_Si_bridges": 43, "oxygens_on_one_Si": 10, "O_O_bonds": 0}, "structure_from_the_learned_potentials": {"cell_angstrom": [10.5, 10.5, 30.0], "elements": "O O O O O Si Si O O O O O O O Si O O Si O O O Si Si Si Si O O Si O O O Si O Si O O O O O O O Si O O O Si O Si O O Si Si O O Si O Si O O Si Si O O O Si O Si O O Si O Si O O O O Hf Hf O Hf Hf O O O O O O O O Hf O O Hf Hf O Hf O Hf Hf O O O Hf O Hf Hf O Hf O Hf O O O O Hf O Hf Hf O Hf O Hf O Hf O O O O O O O O O O O O O O O Hf Hf Hf O O Mo Ti O Mo O O O O O O O O O O O O Ti O O O O O Mo O O O O Mo Mo Mo", "tags": "000100001100000111100001011101001111100100100110101111101101001110011110211212212211111222212122211111211222112122121222111211122212112221212112111111111111111111111111111111", "positions_angstrom": [[8.595, 2.858, 5.076], [7.49, 2.323, 7.386], [4.572, 2.184, 7.671], [3.236, 5.761, 16.763], [8.938, 7.068, 8.328], [7.246, 3.088, 5.977], [4.482, 1.883, 6.082], [7.182, 4.684, 6.26], [7.814, 3.064, 11.554], [4.755, 10.481, 9.374], [0.291, 10.341, 7.741], [3.583, 8.041, 5.624], [9.866, 8.601, 6.035], [5.073, 6.066, 6.189], [10.054, 2.414, 5.678], [9.956, 4.819, 11.539], [2.093, 6.196, 11.598], [4.695, 1.617, 9.18], [3.378, 2.163, 9.918], [5.875, 2.416, 5.398], [7.478, 7.368, 6.226], [3.532, 6.531, 6.228], [8.811, 2.454, 8.309], [9.31, 5.37, 16.397], [6.568, 6.095, 6.763], [8.871, 3.733, 9.279], [2.416, 10.0, 10.382], [2.772, 2.746, 11.279], [2.935, 6.519, 7.749], [3.538, 5.221, 9.748], [10.207, 0.818, 5.34], [3.209, 9.513, 6.212], [9.21, 5.737, 14.771], [10.106, 8.92, 11.652], [0.78, 9.798, 12.339], [2.136, 1.534, 12.119], [9.066, 1.16, 9.218], [2.65, 5.409, 5.415], [6.499, 6.269, 8.384], [5.98, 2.274, 9.911], [4.184, 0.282, 5.837], [2.167, 3.931, 5.956], [0.93, 5.668, 9.389], [8.343, 9.506, 7.853], [10.048, 2.59, 7.289], [7.656, 6.829, 9.405], [3.901, 3.557, 12.119], [9.527, 10.202, 8.751], [7.804, 5.684, 10.541], [0.786, 3.398, 5.252], [3.561, 6.454, 10.835], [2.204, 10.434, 11.94], [9.964, 9.31, 10.06], [3.815, 7.894, 10.085], [0.941, 5.181, 10.947], [2.064, 4.099, 7.59], [3.539, 9.368, 9.395], [3.445, 10.017, 12.917], [1.741, 9.798, 5.616], [8.592, 4.286, 10.772], [8.673, 8.107, 7.059], [3.147, 9.31, 7.814], [10.334, 7.37, 12.11], [7.359, 0.339, 10.89], [7.304, 9.314, 11.447], [3.262, 2.797, 5.551], [2.335, 5.307, 8.661], [7.256, 8.185, 10.253], [5.771, 1.488, 12.503], [6.779, 1.816, 11.246], [6.075, 9.232, 12.502], [0.245, 10.005, 6.151], [3.866, 2.787, 24.857], [0.424, 5.603, 16.809], [0.142, 0.574, 14.949], [1.425, 2.786, 24.918], [1.058, 9.533, 19.395], [2.574, 4.536, 24.492], [9.074, 8.035, 22.903], [6.176, 9.854, 19.622], [10.486, 6.285, 23.393], [9.115, 9.79, 24.853], [4.892, 6.217, 21.278], [2.154, 7.842, 19.165], [0.302, 8.173, 14.85], [4.967, 8.087, 19.519], [4.727, 0.771, 19.059], [9.114, 2.79, 24.856], [6.673, 2.788, 24.91], [2.573, 1.035, 24.491], [6.354, 1.038, 23.092], [7.479, 8.246, 19.028], [7.82, 4.537, 24.484], [3.638, 4.431, 20.771], [1.425, 9.784, 24.916], [10.488, 2.787, 23.387], [9.077, 1.044, 22.9], [0.872, 6.196, 19.563], [3.646, 1.071, 20.751], [10.237, 9.909, 20.965], [8.527, 6.611, 17.057], [7.357, 4.693, 19.105], [2.573, 8.034, 24.493], [1.738, 1.19, 19.308], [7.923, 2.913, 18.376], [5.236, 6.288, 23.383], [6.35, 4.538, 23.093], [7.821, 8.036, 24.485], [7.68, 9.795, 21.091], [7.325, 8.158, 16.992], [3.826, 1.038, 22.906], [2.499, 9.749, 20.816], [6.674, 6.288, 24.909], [3.867, 9.79, 24.863], [8.77, 8.09, 20.73], [3.825, 8.041, 22.906], [3.5, 7.919, 20.8], [7.823, 1.038, 24.483], [1.102, 1.036, 23.102], [10.489, 9.785, 23.386], [10.149, 6.32, 21.235], [8.604, 4.741, 20.836], [4.83, 2.752, 21.261], [5.236, 2.787, 23.384], [3.518, 8.534, 16.281], [8.79, 3.908, 16.844], [10.396, 2.604, 21.273], [1.1, 4.538, 23.106], [1.427, 6.285, 24.924], [3.869, 6.288, 24.86], [10.065, 4.468, 19.462], [6.674, 9.788, 24.911], [1.291, 5.512, 14.24], [7.544, 6.459, 20.918], [9.071, 4.543, 22.901], [3.823, 4.541, 22.903], [9.115, 6.287, 24.865], [4.631, 4.833, 19.163], [1.102, 8.032, 23.104], [8.786, 1.03, 20.734], [5.235, 9.788, 23.387], [5.971, 6.221, 19.436], [4.978, 9.961, 21.297], [6.352, 8.039, 23.094], [10.405, 9.676, 15.84], [5.143, 0.015, 13.373], [4.698, 6.135, 11.927], [4.584, 7.272, 15.953], [6.013, 4.434, 13.788], [6.263, 2.351, 17.241], [10.184, 7.924, 19.273], [2.348, 2.747, 21.055], [4.117, 6.523, 14.37], [0.809, 9.838, 17.366], [1.552, 3.695, 10.915], [2.336, 6.131, 20.947], [5.993, 9.769, 17.482], [6.074, 8.101, 15.327], [9.849, 1.92, 18.961], [5.728, 6.746, 17.387], [10.466, 6.646, 13.846], [7.927, 2.858, 20.699], [1.929, 4.243, 19.182], [7.547, 0.895, 19.116], [8.662, 9.209, 12.33], [3.579, 1.361, 16.818], [5.191, 0.931, 16.957], [3.402, 4.137, 14.665], [8.666, 9.548, 16.253], [5.44, 0.444, 15.158], [1.702, 3.282, 16.509], [4.458, 4.849, 13.356], [0.906, 2.798, 19.733], [1.997, 4.822, 15.906]]}, "structure_after_r2SCAN": {"cell_angstrom": [10.5, 10.5, 30.0], "elements": "O O O O O Si Si O O O O O O O Si O O Si O O O Si Si Si Si O O Si O O O Si O Si O O O O O O O Si O O O Si O Si O O Si Si O O Si O Si O O Si Si O O O Si O Si O O Si O Si O O O O Hf Hf O Hf Hf O O O O O O O O Hf O O Hf Hf O Hf O Hf Hf O O O Hf O Hf Hf O Hf O Hf O O O O Hf O Hf Hf O Hf O Hf O Hf O O O O O O O O O O O O O O O Hf Hf Hf O O Mo Ti O Mo O O O O O O O O O O O O Ti O O O O O Mo O O O O Mo Mo Mo", "tags": "000100001100000111100001011101001111100100100110101111101101001110011110211212212211111222212122211111211222112122121222111211122212112221212112111111111111111111111111111111", "positions_angstrom": [[8.595, 2.858, 5.076], [7.49, 2.323, 7.386], [4.572, 2.184, 7.671], [2.439, 6.325, 16.538], [8.938, 7.068, 8.328], [7.246, 3.088, 5.977], [4.482, 1.883, 6.082], [7.182, 4.684, 6.26], [7.775, 3.041, 11.566], [4.744, 10.486, 9.384], [0.291, 10.341, 7.741], [3.583, 8.041, 5.624], [9.866, 8.601, 6.035], [5.073, 6.066, 6.189], [10.054, 2.414, 5.678], [9.913, 4.776, 11.534], [2.088, 6.159, 11.633], [4.702, 1.623, 9.187], [3.427, 2.204, 9.98], [5.875, 2.416, 5.398], [7.478, 7.368, 6.226], [3.532, 6.531, 6.228], [8.811, 2.454, 8.309], [8.521, 5.772, 15.996], [6.568, 6.095, 6.763], [8.848, 3.73, 9.278], [2.371, 10.014, 10.31], [2.728, 2.727, 11.321], [2.935, 6.519, 7.749], [3.534, 5.231, 9.759], [10.207, 0.818, 5.34], [3.209, 9.513, 6.212], [8.504, 5.952, 14.342], [10.114, 8.882, 11.568], [0.816, 9.66, 12.307], [2.064, 1.478, 12.086], [9.074, 1.163, 9.216], [2.65, 5.409, 5.415], [6.499, 6.269, 8.384], [6.019, 2.236, 9.89], [4.184, 0.282, 5.837], [2.167, 3.931, 5.956], [0.936, 5.665, 9.407], [8.343, 9.506, 7.853], [10.048, 2.59, 7.289], [7.662, 6.813, 9.4], [3.779, 3.521, 12.291], [9.527, 10.202, 8.751], [7.783, 5.667, 10.54], [0.786, 3.398, 5.252], [3.535, 6.464, 10.845], [2.187, 10.388, 11.881], [9.979, 9.32, 10.023], [3.794, 7.906, 10.106], [0.903, 5.182, 10.97], [2.064, 4.099, 7.59], [3.533, 9.373, 9.385], [3.444, 9.944, 12.807], [1.741, 9.798, 5.616], [8.55, 4.255, 10.773], [8.673, 8.107, 7.059], [3.147, 9.31, 7.814], [10.257, 7.289, 11.826], [7.428, 0.316, 10.898], [7.32, 9.291, 11.435], [3.262, 2.797, 5.551], [2.335, 5.307, 8.661], [7.282, 8.176, 10.233], [5.726, 1.368, 12.442], [6.768, 1.762, 11.252], [6.103, 9.176, 12.468], [0.245, 10.005, 6.151], [2.971, 3.333, 24.48], [-0.361, 5.98, 16.431], [-0.49, 0.683, 14.345], [0.53, 3.332, 24.54], [0.215, 10.082, 19.004], [1.679, 5.081, 24.115], [8.179, 8.581, 22.526], [5.334, 10.357, 19.252], [9.591, 6.831, 23.016], [8.22, 10.336, 24.476], [4.038, 6.762, 20.898], [1.322, 8.392, 18.796], [-0.291, 8.306, 14.637], [4.136, 8.608, 19.126], [3.903, 1.291, 18.681], [8.219, 3.336, 24.478], [5.778, 3.334, 24.533], [1.678, 1.581, 24.114], [5.459, 1.584, 22.715], [6.681, 8.737, 18.624], [6.925, 5.083, 24.107], [2.777, 4.985, 20.396], [0.53, 10.33, 24.539], [9.592, 3.333, 23.01], [8.182, 1.59, 22.522], [0.062, 6.741, 19.237], [2.782, 1.608, 20.363], [9.376, 10.45, 20.576], [7.726, 7.075, 16.523], [6.562, 5.277, 18.71], [1.678, 8.58, 24.116], [0.936, 1.736, 18.915], [7.051, 3.44, 18.024], [4.341, 6.834, 23.006], [5.455, 5.084, 22.716], [6.926, 8.582, 24.108], [6.821, 10.314, 20.712], [6.54, 8.655, 16.604], [2.931, 1.584, 22.528], [1.626, 10.298, 20.438], [5.779, 6.834, 24.532], [2.972, 10.336, 24.486], [7.932, 8.623, 20.352], [2.93, 8.587, 22.529], [2.664, 8.49, 20.422], [6.928, 1.584, 24.106], [0.207, 1.582, 22.724], [9.594, 10.331, 23.009], [9.285, 6.861, 20.862], [7.771, 5.276, 20.447], [3.944, 3.291, 20.874], [4.341, 3.333, 23.007], [2.551, 8.947, 15.781], [7.984, 4.344, 16.496], [9.517, 3.167, 20.905], [0.205, 5.084, 22.729], [0.532, 6.831, 24.546], [2.974, 6.834, 24.482], [9.249, 4.995, 19.086], [5.78, 10.334, 24.534], [0.68, 5.591, 14.022], [6.696, 6.996, 20.564], [8.176, 5.089, 22.523], [2.928, 5.087, 22.526], [8.22, 6.833, 24.487], [3.82, 5.36, 18.804], [0.207, 8.578, 22.727], [7.935, 1.564, 20.352], [4.34, 10.334, 23.01], [5.144, 6.754, 19.078], [4.09, 10.472, 20.91], [5.457, 8.584, 22.717], [9.693, 9.911, 15.388], [5.096, -0.098, 13.398], [4.629, 6.127, 11.984], [3.755, 7.788, 15.582], [5.527, 4.69, 14.198], [5.368, 2.983, 16.95], [9.356, 8.46, 18.9], [1.458, 3.272, 20.715], [3.484, 6.806, 14.12], [-0.023, 10.275, 16.945], [1.527, 3.693, 10.94], [1.493, 6.721, 20.63], [5.192, 10.235, 17.152], [5.203, 8.794, 14.934], [9.023, 2.432, 18.631], [4.94, 7.281, 16.964], [9.923, 6.773, 13.603], [7.057, 3.398, 20.271], [1.12, 4.84, 18.904], [6.719, 1.4, 18.718], [8.692, 9.142, 12.318], [2.838, 1.669, 16.257], [4.455, 1.444, 16.628], [2.84, 4.472, 14.669], [7.918, 9.882, 15.688], [5.055, 0.981, 14.957], [1.071, 3.69, 16.515], [4.077, 4.967, 13.429], [0.074, 3.336, 19.377], [1.315, 5.185, 15.776]]}, "run_times": ["melt and quench of 2 cells with the learned potential PET-MAD, 64 runs (174 atoms): 2,381 to 6,620 s each on 4 vCPUs (AMD EPYC, Intel Xeon).", "r²SCAN relaxation, 127 runs (174 atoms): 99 to 1,526 s each on 16 vCPUs (AMD EPYC, Intel Xeon).", "HSE06 single point, 4 runs (174 atoms): 614 to 946 s each on 16 vCPUs (AMD EPYC, Intel Xeon)."]}